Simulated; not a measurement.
{"formula": "BaLa2Se4", "space_group": "I-42d", "property": "band gap under pressure", "method": {"name": "r²SCAN+rVV10, from cells of slightly less and more volume with the shape and atoms relaxed, at 0 K", "program": "dft", "known_error": "In our tests of r²SCAN on nine mostly stiff crystals without moments, the gap's dE/d ln V was on average 1.0 eV from the measured one and its dE/dP 7 meV per GPa, though a soft crystal's error per GPa can be many times that."}, "notes": ["The remaining notes are on the crystal's structure and ground state.", "The gap in r²SCAN+rVV10 is typically 20 to 30% too narrow, by our tests."], "caution": "Some of these results are doubtful; see the notes after them.", "values": {"gap_slope_with_pressure_meV_per_GPa": -16.3, "gap_slope_with_log_volume_eV": 0.95, "least_direct_gap_slope_with_log_volume_eV": 0.58, "hydrostatic_bulk_modulus_GPa": 58.4}, "structure": {"cell": {"a": 9.277, "c": 9.211}, "sites": [["Ba", "4a", 0, 0, 0], ["La", "8d", 0.373, 0.25, 0.125], ["Se", "16e", 0.0775, 0.1694, 0.3107]], "relaxed_in": "r²SCAN+rVV10", "starting_structure": "a calculated one from the Materials Project"}, "ground_state": {"method": "r²SCAN+rVV10", "program": "dft", "energy_above_hull_meV_per_atom": 0, "band_gap_eV": 2.16, "magnetic_order": "none"}, "notes_on_the_results": {"notes": ["With 2% less and more volume (steps of 0.02 in ln V), and the shape and atoms relaxed, the pressure changes by +1.23 and −1.10 GPa, which is a bulk modulus of 58.4 GPa. Each 1% of volume changes a by 0.34% and c by 0.33%.", "The r²SCAN+rVV10 gap changes by −20 meV when squeezed and by +18 meV when stretched, so dE/d ln V is 0.95 eV and dE/dP is −16.3 meV per GPa.", "The least direct gap changes by −13 meV when squeezed and by +11 meV when stretched, so its dE/d ln V is 0.58 eV and its dE/dP is −9.9 meV per GPa.", "A slope of under 1 eV in the volume is within the method's error, so even its sign is unsure."]}, "run_times": {"this_property": ["r²SCAN+rVV10 relaxation in a fixed cell, 5 runs (14 atoms, 5×5×5 k-mesh): from 18 s (1 step) to 34 s (4 steps) on 16 vCPUs (AMD EPYC), summing to 2.3 min.", "r²SCAN+rVV10 single point with band energies, 2 runs (14 atoms, 3×3×3 k-mesh, bands at 14 k-points): 26 s each on 4 vCPUs (AMD EPYC).", "r²SCAN+rVV10 single point with band energies (14 atoms, 3×3×3 k-mesh, bands at 28 k-points): 13 s on 16 vCPUs (AMD EPYC).", "Together these used 44 vCPU-minutes."]}}